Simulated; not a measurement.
{"formula": "BaPt2Zn9", "space_group": "I4_1/amd", "property": "optical response and colour of a metal", "method": {"name": "r²SCAN", "program": "dft", "known_error": "In our tests on 21 metals, its reflectance near 633 nm missed the measured one by 4 percentage points in the median, but by 19 to 28 in copper, TiN and AuAl₂, and in an earlier test by 38 in VN."}, "notes": ["The spectrum is that of independent particles, without local fields or spin–orbit coupling. The free electrons' damping isn't calculated, but taken as 0.1 eV. The transitions between bands are smeared by 0.1 eV, and their lifetimes, which would smooth peaks and dips, are left out.", "A reflectance is a flat surface's at normal incidence, and the colour is that of its mirror reflection in daylight. They and ε are means over polarisations. The film is free-standing and has that mean ε, and the sunlight is AM1.5G. The sphere is far smaller than the wavelength, and a value for a range is a mean over photon energy.", "The lowest plasmon is taken as the first energy at which ε₁ rises through zero with an ε₂ under 2, or under 5 if that zero is sharp. The strongest peak of energy loss can lie far higher. Over 8 eV ε₁ often grazes zero, so the plasmon can be many eV wide, and another zero could have counted. Its energy hasn't been tested against measurement."], "structure": {"origin_choice": 2, "cell": {"a": 10.725, "c": 6.998}, "sites": [["Ba", "4a", 0, 0.75, 0.125], ["Pt", "8d", 0, 0, 0.5], ["Zn", "4b", 0, 0.25, 0.375], ["Zn", "32i", 0.1248, 0.0408, 0.1884]], "relaxed_in": "r²SCAN", "starting_structure": "a calculated one from the Alexandria database"}, "values": {"unscreened_plasma_energy_of_free_electrons_eV": 3.35, "least_unscreened_plasma_energy_over_polarisations_eV": 3.26, "polarisation_of_plasmon_and_onset": "none, as they are those of the mean ε", "lowest_plasmon_eV": 11.85, "interband_onset_eV": null, "reflectance_percent": {"450 nm": 57, "550 nm": 60, "633 nm": 65, "650 nm": 65}, "permittivity_at_633_nm": {"ε1": -10, "ε2": 20}, "interband_ε2": {"0.5 eV": 117, "0.75 eV": 75, "1 eV": 48, "1.25 eV": 29, "1.5 eV": 27, "2 eV": 19, "3 eV": 12, "5 eV": 5.2}, "plasmonic_quality_−ε1/ε2_at_633_nm": 0.5, "colour_CIELAB": {"L*": 82, "a*": 3, "b*": 4, "C*": 5}, "sunlight_absorbed_by_an_opaque_piece_percent": 33, "daylight_through_a_10_nm_film_percent": 25, "width_of_hyperbolic_range_eV": 0.0, "absorption_of_a_small_sphere_in_water_um2_per_um3": {"400 to 700 nm": 17, "700 to 1350 nm": 4.0}, "mean_interband_ε2_from_800_to_2500_nm": 53}, "ground_state": {"method": "r²SCAN", "program": "dft", "energy_above_hull_meV_per_atom": 0, "magnetic_order": "none"}, "notes_on_the_results": {"notes": ["The free electrons' plasma energy is 3.35 eV (3.3 across c and 3.5 along c). With the transitions between bands, the lowest plasmon lies at 11.85 eV, where the mean ε₁ rises through zero and ε₂, with the free electrons' part, is 1.3.", "The mean ε₂ of the transitions between bands is already over 1 at 0.3 eV, the lowest energy that is looked at, so no onset is given. A clear window, in which it stays under 1 just above the plasmon, is looked for only where the plasmon lies under 5 eV.", "At 633 nm, depending on the polarisation, it reflects 63% across c and 68% along c, a contrast of 4 points by the unrounded values.", "The absorption of a small sphere of it in water has no strong, clear peak between 0.5 and 5 eV, but rises to 101 μm² per μm³ by 5 eV. The sphere's plasmon needs ε₁ near −3.5 and a small ε₂.", "From 1.21 eV to 1.34 eV, ε₁ is negative for one polarisation and positive for another. But to count as hyperbolic it has to be larger in size than ε₂ in both, and no such range is 0.05 eV wide. Within that stretch it comes nearest at 1.28 eV, where ε is −25 + 25i across c and 2.0 + 36i along c."]}, "run_times": {"this_property": ["r²SCAN single point with independent-particle optics (24 atoms, 160 k-points, 80-point k-mesh for the optics, 305 bands, k·p interpolation between the k-points): 93 s on 16 vCPUs (Intel Xeon)."]}}